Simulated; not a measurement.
{"formula": "CaCl2", "space_group": "Pbca", "property": "relaxed structure and formation energy", "method": {"name": "r²SCAN", "program": "dft", "known_error": "On oxides and halides in our tests, it missed measured formation enthalpies by 0.07 eV per atom and volumes by 1% on average. Its competing phases and elements may have used any of our builds. Put on one zero, their energies agreed within 0.13 meV per atom in nine of ten, but about one magnetic run in fifty ended in another state."}, "notes": ["A learned potential took the relaxation's first steps, and DFT finished it. No distortion of lower symmetry was looked for, except any that an order of spins or orbitals brings, so the crystal may be unstable against one.", "The hull is built from a list of measured and predicted phases of these elements, in the same method. Most of those were relaxed by a learned potential and then loosely by DFT, which in a few left the potential's cell as it was.", "A label such as Cl1 counts that element's sites, in the structure's order.", "The formation energy is relative to fcc Ca and Cl₂ molecules.", "The gap of a halide in r²SCAN is typically 25 to 35% too narrow, by our tests."], "values": {"formation_energy_eV_per_atom": -2.735, "energy_above_hull_meV_per_atom": 6, "cohesive_energy_eV_per_atom": 4.29, "band_gap_eV": 6.14, "gap_is_direct": false, "least_direct_gap_eV": 6.18, "density_g_per_cm3": 2.45, "volume_Å3_per_atom": 25.06, "magnetic_order": "none", "dimensions_of_bonding": 3, "is_polar": false, "nearest_neighbours_Å": {"Ca–Cl": 2.74}, "neighbours": {"Ca": "7 Cl at 2.74 to 2.90 Å", "Cl1": "4 Ca at 2.83 to 2.90 Å", "Cl2": "3 Ca (1 at 2.74, 1 at 2.76 and 1 at 2.84 Å)"}, "lowest_mixture_of_other_formulas": [{"formula": "Ca6Cl13", "space_group": "C2/c", "share_of_atoms": 0.974, "formation_energy_eV_per_atom": -2.553, "structure_is_by_analogy": true}, {"formula": "Ca", "share_of_atoms": 0.026}], "energy_above_that_mixture_meV_per_atom": -247}, "measured": ["Measured on CaCl2 (Pnnm): band gap 10.5 eV (single crystal, XPS and quantum yield).", "Measured on CaCl2 (Pnnm): cohesive energy 296.2 kcal/mol (298 K).", "Measured on CaCl2 (Pnnm): cohesive energy 290.7 kcal/mol.", "Measured on CaCl2 (Pnnm): cohesive energy 291.5 kcal/mol.", "Measured on CaCl2 (hydrophilite, Pnnm): density 2.15 g/cm³.", "Measured on CaCl2 (Pnnm): density 2.15 g/cm³ (given as specific gravity).", "Measured on CaCl2 (Pnnm): formation enthalpy -795.1 kJ/mol, or -2.747 eV/atom (298 K, Kubaschewski thermochemical tables).", "Measured on CaCl2 (Pnnm): formation enthalpy -795.7 kJ/mol (298 K, experimental value from the JANAF tables).", "Measured on CaCl2 (Pnnm): formation enthalpy -190 kcal/mol.", "Measured on CaCl2 (Pnnm): volume 28.09 Å³/atom (diffraction)."], "structure": {"cell": {"a": 6.672, "b": 13.074, "c": 6.894}, "sites": [["Ca", "8c", 0.2291, 0.1127, 0.0442], ["Cl", "8c", 0.0008, 0.0286, 0.7371], ["Cl", "8c", 0.1468, 0.7067, 0.3826]], "relaxed_in": "r²SCAN", "before_relaxation": {"source": "a calculated one from the Materials Cloud three-dimensional crystals database, as copied in the data set Massive Atomic Diversity", "space_group": "Pbca", "cell": {"a": 6.598, "b": 12.938, "c": 6.818}, "sites": [["Ca", "8c", 0.2304, 0.1126, 0.0445], ["Cl", "8c", 0.0006, 0.0284, 0.737], ["Cl", "8c", 0.1445, 0.7066, 0.3829]]}}, "notes_on_the_results": {"notes": ["Through its 7 Cl, Ca shares edges with 6 Ca, and corners with 6 Ca.", "The crystal lies 6 meV per atom above another structure of this formula, one from the Materials Project in space group Pbcn. That structure has a formation energy of −2.740 eV per atom and 27.8 Å³ per atom, and is listed with 12 atoms in its primitive cell. On its own mesh of k-points, that structure's gap is 6.3 eV in r²SCAN. The Materials Project or the COD lists a sample in that space group.", "The relaxed crystal is itself among the listed phases, one built by analogy.", "No moments survive from a start with parallel spins.", "The band gap is indirect, from a point near k = (0.04, 0.03, 0.13) to a point near k = (0.2, 0, 0.31). At their nearest, the two edges' k-points lie 0.22 Å⁻¹ apart. The least direct gap lies at a point near k = (0, 0, 0.3). Here k is in the reciprocal axes of the conventional cell."]}, "run_times": {"relaxation_and_ground_state": ["The learned potential PET-MAD, first guess at the structure, which DFT may not use (24 atoms): 14 s on 4 vCPUs (Intel Xeon).", "r²SCAN single point, 2 runs (24 atoms): 21 s (18 k-points, spin-polarised) and 46 s (64 k-points) on 4 vCPUs (Intel Xeon).", "r²SCAN relaxation (24 atoms, 18 k-points, 4 steps): 12 s on 4 vCPUs (AMD EPYC 9R45).", "r²SCAN single point with band energies, 2 runs (24 atoms, 18 k-points): 25 s (bands at 25 k-points) and 32 s (bands at 50 k-points) on 4 vCPUs (AMD EPYC 9R45).", "r²SCAN single point with band energies (24 atoms, 18 k-points, bands at 38 k-points): 3 s on one H100 GPU.", "Together these used 10 vCPU-minutes and 3 s of an H100."]}}